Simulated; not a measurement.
{"series": "H2O* + Cl* → HCl* + OH* on Rh(111)", "what_changes": "the layer that covers the face", "about": "These values are gathered from the members' own records, and the series may have further members that aren't given here. A pair of members is compared in the methods that have both. The methods disagree on it if two put it in opposite orders, each by more than any stated margin, and it's otherwise too close to tell if one is within that margin. Signs are counted likewise. A percentage is null where the mean size is within the margin. Agreement between methods doesn't show that they're right.", "quantities": [{"quantity": "the top above the reactants, in eV", "methods_and_checks": ["Plane-wave PAW DFT. rev-vdW-DF2 made the structures and vibrations, from starts that learned potentials proposed, and r²SCAN+rVV10, optB88-vdW and RPBE are single points on those structures. optB88-vdW is close kin to rev-vdW-DF2, so their agreement shows little. RPBE has no dispersion, so it binds large fragments too weakly, to the slab and to each other. A star marks what is adsorbed. Energies are electronic, with no zero-point energy unless they say so. PET-MAD ran with D3 dispersion. A covered cell keeps its whole layer, and no barrier to getting through that is counted. Against 15 barriers of small molecules on Ru, Rh, Ir and NiAl, derived from measurements (three are those of functionals that match molecular beams, one of them RPBE), the mean absolute error was 0.41 eV (46% of the mean size) in rev-vdW-DF2, 0.50 (55%) in r²SCAN+rVV10, 0.35 (39%) in optB88-vdW and 0.16 (18%) in RPBE. On average rev-vdW-DF2 put the 7 from the gas 0.56 eV (77%) too low, the 5 splittings on the surface 0.29 eV (31%) too low and the 3 recombinations 0.28 eV (22%) too high. In rev-vdW-DF2, 29 differences between them of over 0.2 eV (0.87 on average) were 58% off, and 86% had the right sign. So rev-vdW-DF2 missed our pass mark (0.2 eV and 25%, with differences under 50% off and 85% right in sign). RPBE met it. Trends between faces are barely tested. No measured case had a halogen, a precursor or a large ligand, or was on Mo or a silicide. That check is of clean faces. Among spectators only two values were checked, water's binding among O on Ru and CO's barrier to burning among O on Rh (with 0.44 of a layer, against the measured 0.5), and the mean absolute error was 0.18 eV (20% of the mean size) in rev-vdW-DF2, 0.33 (37%) in r²SCAN+rVV10, 0.18 (21%) in optB88-vdW and 0.27 (30%) in RPBE. These are too few for a pass."], "members": [{"member": "none", "note": "On the lowest proposed path DFT couldn't converge this step's saddle, so the barrier is only an estimate, which may be too high or too low.", "rev-vdW-DF2": 1.46, "r²SCAN+rVV10": 1.59, "optB88-vdW": 1.38, "RPBE": 1.3}, {"member": "Cl*, 6 in the cell, or 6.0 a nm²", "note": "Its own record lists doubts.", "rev-vdW-DF2": 1.46, "r²SCAN+rVV10": 1.68, "optB88-vdW": 1.47, "RPBE": 1.21}], "agreement": {"margin": 0.05, "all methods but RPBE": {"on_each_member's_sign": {"agree": 2, "disagree": 0}, "on_each_pair's_order": {"agree": 0, "disagree": 0, "too_close_to_tell": 1}}, "all methods": {"on_each_member's_sign": {"agree": 2, "disagree": 0}, "on_each_pair's_order": {"agree": 0, "disagree": 1}}, "r²SCAN+rVV10 against rev-vdW-DF2": {"on_each_member's_sign": {"agree": 2, "disagree": 0}, "on_each_pair's_order": {"agree": 0, "disagree": 0, "too_close_to_tell": 1}, "mean_difference": 0.175, "mean_absolute_difference_as_percent_of_the_mean_size": 12.0, "mean_absolute_difference_in_changes_between_members_as_percent_of_their_mean_size": null}, "optB88-vdW against rev-vdW-DF2": {"on_each_member's_sign": {"agree": 2, "disagree": 0}, "on_each_pair's_order": {"agree": 0, "disagree": 0, "too_close_to_tell": 1}, "mean_difference": -0.035, "mean_absolute_difference_as_percent_of_the_mean_size": 3.1, "mean_absolute_difference_in_changes_between_members_as_percent_of_their_mean_size": null}, "RPBE against rev-vdW-DF2": {"on_each_member's_sign": {"agree": 2, "disagree": 0}, "on_each_pair's_order": {"agree": 0, "disagree": 0, "too_close_to_tell": 1}, "mean_difference": -0.205, "mean_absolute_difference_as_percent_of_the_mean_size": 14.0, "mean_absolute_difference_in_changes_between_members_as_percent_of_their_mean_size": null}}}]}